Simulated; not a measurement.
{"formula": "Cu2BeSiSe4", "space_group": "I-42m", "property": "point defect", "of": {"defect": "Cu vacancy"}, "method": {"name": "DD-RSH-CAM supercell at one k-point, with the atoms held where r²SCAN left them after a search in PBEsol, and corrected for its size", "program": "VASP 6.6.1, with our DFT code for the band gap and the permittivities, and pydefect 0.10.1 for the correction"}, "notes": ["Charges from +1 to −1 were calculated, in a supercell of 48 atoms whose images lie 10.1 Å apart. There, at one mean-value k-point, away from Γ, VASP relaxed six defect structures with PBEsol, and then, with r²SCAN, the best at each charge that the defect held. A relaxation stops, often at its first step in the second functional, once it is predicted to gain under 4 meV more in the first or 8 meV in the second, and that gain is counted. One that runs out of steps may have up to 50 meV left. The size correction (after Kumagai and Oba) uses a static permittivity of 9.5 to 10.0 by axis.", "A shallow level's depth isn't the hybrid's own, since the model takes its mass and permittivity from the study in r²SCAN.", "The remaining notes are on the crystal's structure and ground state.", "Another structure of this formula, one from our own calculations in space group I-4, lies 34 meV per atom below the crystal.", "r²SCAN puts Cu's and Ag's filled d levels too high, so such a compound's gap is typically 0.6 to 1.1 eV too narrow, and can close."], "caution": "Some of these results are doubtful; see the notes after them.", "structure": {"cell": {"a": 5.312, "c": 11.176}, "sites": [["Cu", "4d", 0, 0.5, 0.25], ["Be", "2a", 0, 0, 0], ["Si", "2b", 0, 0, 0.5], ["Se", "8i", 0.247, 0.247, 0.1187]], "relaxed_in": "r²SCAN", "starting_structure": "a calculated one, made by putting other elements into a structure from the Materials Project or the Crystallography Open Database and relaxing it with the learned potential PET-OMat"}, "values": {"host_band_gap_eV": 2.11, "stable_charges": [0, -1], "transition_levels": [{"charges": "0/-1", "above_valence_band_eV": 0.08, "below_conduction_band_eV": 2.02, "kind": "shallow acceptor"}]}, "ground_state": {"method": "r²SCAN", "program": "our DFT code", "energy_above_hull_meV_per_atom": 37, "magnetic_order": "none"}, "notes_on_the_results": {"notes": ["VASP then ran DD-RSH-CAM on two of the defect's structures and on the perfect cell, with the atoms held. Those are the states that were stable in r²SCAN or might become so, and the hybrid hasn't tested any other charge. The valence-band top is the perfect cell's highest level, moved by r²SCAN's step from its k-point to the true top, and the gap of 2.1 eV is DD-RSH-CAM's by our DFT code. DD-RSH-CAM's share of exact exchange falls from 100% at short range to 13% at long range, which is the inverse of the crystal's electronic permittivity, and is half way between at 0.4 Å. In our tests DD-RSH-CAM gives Cu₂O its measured gap, but makes those of CuCl, CuBr and CuI 0.5 to 0.8 eV too wide.", "As the Fermi level rises through the gap, the defect's charge goes from 0 to −1. (0/−1) is shallow: no deeper state of its hole was found, and a hydrogen-like model with a calculated band mass of 0.59 free-electron masses binds it by roughly 0.083 eV. No positive state was found to be stable in the gap.", "Counting from the valence-band top, the study from r²SCAN's energies, in HSE06's gap of 1.7 eV, has (0/−1) shallow, about 0.083 eV from the valence-band top by a hydrogen-like model.", "At a charge of −1, its 4 nearest Se (at first 2.38 Å away) move about 0.1 Å inwards.", "In DD-RSH-CAM some of the charge is in a band at a charge of 0, so that state is left out.", "These further numbers aren't settled. A state at a charge of 0 isn't counted, since some of the charge is in a band. If it is counted, then by DD-RSH-CAM's own states, at 0 and −1, (0/−1) lies 0.29 eV above the valence-band top. The energy of so spread a hole depends on the cell. At its one k-point, the perfect crystal's highest filled level lies 0.11 eV below the valence-band top, and the hole gains up to 0.24 eV by exchange with itself."], "on_the_method": {"known_error": "This sort of defect wasn't checked systematically, but donors' levels deeper than 0.1 eV were 0.4 eV from measured ones on average, and anion vacancies' 0.2 eV."}}, "run_times": {"this_property": ["Our DFT code, r²SCAN DFPT permittivity and Born charges with their ground state (8 atoms, 147 k-points, 9×9×9 k-mesh for the density and further k-points of its own for the field's response): 42 s on 16 vCPUs (AMD EPYC).", "Our DFT code, RPA@r²SCAN dielectric matrix at one q-point with its ground state (8 atoms, 4 k-points, 658 empty bands, 150 eV screening cutoff): 11 s on 16 vCPUs (AMD EPYC).", "Our DFT code, DD-RSH-CAM single point (8 atoms, 5×5×5 k-mesh): 52 s on 16 vCPUs (AMD EPYC).", "Our DFT code, DD-RSH-CAM's screened stand-in single point with band energies (8 atoms, 5×5×5 k-mesh, bands at 5 k-points): 1.7 min on 16 vCPUs (AMD EPYC).", "Our DFT code, r²SCAN single point (8 atoms, 75 k-points): 9 s on 4 vCPUs (AMD EPYC).", "Our DFT code, HSE06 single point with band energies (8 atoms, 5×5×5 k-mesh, bands at 5 k-points): 1.8 min on 16 vCPUs (AMD EPYC).", "Our DFT code, r²SCAN single point with band energies (8 atoms, 147 k-points, bands at 4 k-points): 9 s on 4 vCPUs (AMD EPYC).", "Our DFT code, r²SCAN DFPT Γ-point phonons, permittivity and Born charges with their ground state (8 atoms, 147 k-points, 9×9×9 k-mesh for the density and further k-points of its own for the field's response): 55 s on 16 vCPUs (AMD EPYC).", "pydefect, finite-size charge corrections, 6 runs: 2 to 3 s each on 4 vCPUs, summing to 13 s.", "Its runs, timed or not, include those on the perfect crystal, and the semilocal search for the defect's structures."]}}